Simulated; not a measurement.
{"formula": "FrBH4", "space_group": "F-43m", "property": "spin–orbit splittings at the band edges", "method": {"name": "r²SCAN with spin–orbit coupling", "program": "dft", "known_error": "In our tests on 11 semiconductors with no atom heavier than tellurium, r²SCAN's split-off energies were typically 5% under the measured ones (in Carrier and Wei, arXiv:cond-mat/0403409), while its gaps are usually too narrow, and its spin splittings have had only one test against measurement (Sakano et al., arXiv:1205.3005)."}, "notes": ["The bands, and so the gap, were made self-consistent with spin–orbit coupling, with no atom moved.", "Coordinates of k are in the reciprocal axes of the conventional cell.", "The remaining notes are on the crystal's structure and ground state.", "Nearly all the compounds of Fr from which the hull is built are copies of like elements' compounds, so a missing competing phase is likelier than usual.", "The gap in r²SCAN is typically 20 to 30% too narrow, by our tests.", "With spin–orbit coupling a gap in r²SCAN is usually too narrow, so it needn't be nearer the real one than the gap without."], "values": {"r²SCAN_gap_without_the_coupling_eV": 6.07, "r²SCAN_gap_with_the_coupling_eV": 5.91, "valence_top_at": "W", "conduction_bottom_at": "near k = (1, 0.01, 0)", "valence_spin_splitting_meV": 110, "conduction_spin_splitting_meV": 2, "conduction_spin_splitting_coefficient_α_eV_Å": 0.12}, "structure": {"cell": {"a": 7.502}, "sites": [["Fr", "4a", 0, 0, 0], ["B", "4b", 0.5, 0.5, 0.5], ["H", "16e", 0.4056, 0.4056, 0.4056]], "relaxed_in": "r²SCAN", "starting_structure": "a guess, made by putting other elements into another crystal's structure, with its cell estimated from like compounds, by learned potentials and a fit to DFT's volumes"}, "ground_state": {"method": "r²SCAN", "program": "dft", "energy_above_hull_meV_per_atom": 0, "magnetic_order": "none"}, "notes_on_the_results": {"notes": ["Without the coupling, neither edge is a threefold level that lies clear of the other bands, so no split-off energy is given.", "Spins at the valence edge: the band's two branches lie 108 meV apart. The edge is a valley away from the k-points at which time reversal makes them meet, so it has no linear coefficient.", "Spins at the conduction edge: the band's two branches lie 2.1 meV apart. The edge lies 0.009 Å⁻¹ from X, where time reversal makes them meet, and under 1 meV lower than the band there. Near X they part by 2αk, with a linear coefficient α of 0.12 eV Å across [1 0 0] and next to nothing along it. The spins turn the opposite way to k as k goes round the point, in Dresselhaus's pattern. Their component along any one axis makes up at most 50% of their squared length, with each direction of k weighted by its splitting squared. The points that are equivalent to it, or nearly, have other axes, and over them all the share is 33%. Rashba's pattern makes up 0% of the spins' squared length, with the same weights."]}, "run_times": {"this_property": ["r²SCAN+SOC single point with band energies (6 atoms, 5×5×5 k-mesh, with a search for the band edges over many further k-points): 20 s on 16 vCPUs (Intel Xeon)."]}}